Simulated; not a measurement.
{"material": "amorphous Zr₀.₉Dy₀.₁O₁.₉₅ on 4H-SiC", "family": "amorphous insulators on GaN and silicon carbide", "design": {"channel": "4H-SiC", "host": "Zr", "guest": "Dy", "share": 0.1, "nitrogen": 0}, "what": "band alignment of amorphous Zr₀.₉Dy₀.₁O₁.₉₅ on 4H-SiC(0001)", "method": "The line-up is the mean of 10 stacks in r²SCAN, and the insulator's edges are the median of 6 vibrating cells in dielectric-dependent PBE0. All were quenched with the learned potential PET-MAD. The channel's edges are HSE06's, with spin–orbit coupling. The code is our DFT code, but for the channel's lattice and spin–orbit shift and the permittivity, which are VASP's. The interfaces are abrupt, with no interlayer. A stack has a gap if r²SCAN gives it over 0.3 eV at its one k-point. The others are averaged in, and the barriers are unsound if they are the majority. The optical permittivity is from r²SCAN in VASP.", "check_against_measurements": {"summary": "Barriers for holes were compared with 18 photoemission values from three groups, mostly of simple oxides on GaN. A change of insulator within one group's values was 0.63 eV off, against 1.03 eV for predicting no change, but among the metal oxides alone it was hardly better than predicting no change. Barriers for electrons failed the same check (1.6 eV off, no better than no change), and oxynitrides, the interface's own dipole and the other properties are unchecked.", "properties": {"barrier for holes": {"bar": "missed, with an error in a change of 0.63 eV, where 0.5 was allowed and predicting no change gives 1.03", "least_change_taken_as_resolved": "0.65 eV"}}, "failed": {"barrier for electrons": "an error in a change of 1.63 eV, against a bar of 0.50 and 1.60 for predicting no change"}}, "known_limit": "Against 12 measured cases on GaN and SiC, ten of this method's conduction edges were within about 0.8 eV, as often high as low. MgO's was about 3 eV too low, and that of an oxide of Al and Ti 1.5 eV too high. So a change in the barrier for electrons between insulators was no better than predicting none. Where our DFT code holds a lanthanide's 4f shell in the core, it uses pslibrary's PAW files with an added f projector. That projector was set by agreement with VASP, so a repeat in VASP isn't wholly independent.", "caveats": ["The learned potential treated Dy as Y. DFT has Dy with its 4f shell in the core, so the edges leave out any 4f levels.", "By our own rule, a cell is partly crystallised if its cations' strongest Bragg peak is over half a perfect crystal's. Glassy ones have 0.15 to 0.4 of it, and some lie between.", "The hybrid's gaps of these glasses can miss those of real films by about 2 eV either way. Silica's is 9.9 eV against a measured 8.9 (Afanas'ev and Stesmans, 2000), and MgO's barriers on GaN are 2.3 eV for holes and 0.1 for electrons, against a measured 1.2 and 2.8 (Supardan and colleagues, 2019)."], "percent_of_stacks_with_a_gap": 100.0, "channel_gap_ev": 3.137, "values": {"electron_barrier_ev": 0.326, "hole_barrier_ev": 2.035, "insulator_gap_ev": 5.498, "density_g_cm3": 5.564, "optical_permittivity": 4.423}, "standard_errors_of_sampling": {"electron_barrier_ev": 0.119, "hole_barrier_ev": 0.085, "insulator_gap_ev": 0.116, "density_g_cm3": 0.047, "optical_permittivity": 0.042}, "partly_crystallised_but_counted_with_the_rest": {"stacks": "0 of 10", "cells_of_the_glass": "0 of 6"}, "definitions": "The barrier for holes is the channel's valence edge less the insulator's, and that for electrons is the insulator's conduction edge less the channel's. By our own rule, the glass's valence edge passes over one filled level for every 20 anions, which in oxides usually puts it 0.2 to 0.7 eV under the highest, and with nitrogen can put it further. Its conduction edge passes over up to as many empty levels that are spread over fewer than ten atoms.", "run_times": ["r²SCAN and HSE06 on the channel's crystal in our DFT code (8 atoms): 8 s on 16 vCPUs (Intel Xeon).", "melt, quench and vibrations of the glass with PET-MAD, 6 runs (103 atoms): 957 to 1,817 s each on 4 vCPUs (AMD EPYC, Intel Xeon).", "r²SCAN relaxation of the glass in our DFT code, 6 runs (103 atoms): 109 to 394 s each on 16 vCPUs (AMD EPYC, Intel Xeon).", "levels of the glass in our DFT code, once with HSE06 and twice with dielectric-dependent PBE0, 6 runs (103 atoms): 258 to 409 s each on 16 vCPUs (AMD EPYC, Intel Xeon).", "melt and quench of the insulator on the channel with PET-MAD, 10 runs (283 atoms): 1,146 to 1,542 s each on 16 vCPUs (AMD EPYC).", "r²SCAN relaxation of the stack in our DFT code, 10 runs (379 atoms): 193 to 1,032 s each on 16 vCPUs (AMD EPYC, Intel Xeon)."]}